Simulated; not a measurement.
{"formula": "La4AsPSe2", "space_group": "P2/m", "property": "relaxed structure and formation energy", "method": {"name": "r²SCAN+rVV10", "program": "dft"}, "notes": ["A learned potential took the relaxation's first steps, and DFT finished it. No distortion of lower symmetry was looked for, except any that an order of spins or orbitals brings, so the crystal may be unstable against one.", "The hull is built from a list of measured and predicted phases of these elements, in the same method. Most of those were relaxed by a learned potential and then loosely by DFT, which in a few left the potential's cell as it was.", "The states at the Fermi level are averaged over about 0.1 eV.", "A label such as La1 counts that element's sites, in the structure's order.", "The formation energy is relative to double hcp La, grey As, black P (measured enthalpies usually start from red P or else from white P, which lies higher) and trigonal Se.", "Our list of phases has no other structure of this formula, so none was compared."], "structure": {"cell": {"a": 7.449, "b": 4.302, "c": 7.491, "beta": 109.24}, "sites": [["La", "2m", 0.2585, 0, 0.7636], ["La", "2n", 0.2498, 0.5, 0.2391], ["As", "1a", 0, 0, 0], ["P", "1e", 0.5, 0.5, 0], ["Se", "1f", 0, 0.5, 0.5], ["Se", "1g", 0.5, 0, 0.5]], "relaxed_in": "r²SCAN+rVV10", "before_relaxation": {"source": "a calculated one from the Alexandria database", "space_group": "P2/m", "cell": {"a": 7.475, "b": 4.316, "c": 7.518, "beta": 109.38}, "sites": [["La", "2m", 0.259, 0, 0.7643], ["La", "2n", 0.2506, 0.5, 0.2387], ["As", "1a", 0, 0, 0], ["P", "1e", 0.5, 0.5, 0], ["Se", "1f", 0, 0.5, 0.5], ["Se", "1g", 0.5, 0, 0.5]]}}, "values": {"formation_energy_eV_per_atom": -2.118, "energy_above_hull_meV_per_atom": 0, "cohesive_energy_eV_per_atom": 5.73, "band_gap_eV": 0.0, "states_at_fermi_level_per_eV_per_atom": 0.4, "unenhanced_sommerfeld_coefficient_mJ_per_K2_per_mol_of_atoms": 0.94, "density_g_per_cm3": 6.0, "volume_Å3_per_atom": 28.33, "magnetic_order": "none", "dimensions_of_bonding": 3, "is_polar": false, "nearest_neighbours_Å": {"La–P": 2.98, "La–As": 3.02, "La–Se": 3.08}, "neighbours": {"La1": "2 P at 2.98 Å, 1 As at 3.02 Å and 3 Se (1 at 3.08 and 2 at 3.12 Å) [LaP₂AsSe₃ octahedron]", "La2": "1 P at 2.98 Å, 2 As at 3.02 Å and 3 Se (2 at 3.09 and 1 at 3.11 Å) [LaPAs₂Se₃ octahedron]", "As": "6 La at 3.02 Å", "P": "6 La at 2.98 Å", "Se1": "6 La (2 at 3.11 and 4 at 3.12 Å)", "Se2": "6 La (2 at 3.08 and 4 at 3.09 Å)"}, "lowest_mixture_of_other_formulas": [{"formula": "La2AsSe", "space_group": "R-3m", "share_of_atoms": 0.5, "formation_energy_eV_per_atom": -2.109, "structure_is_by_analogy": true}, {"formula": "La2PSe", "space_group": "R-3m", "share_of_atoms": 0.5, "formation_energy_eV_per_atom": -2.127, "structure_is_from": "Alexandria"}], "energy_above_that_mixture_meV_per_atom": 0}, "notes_on_the_results": {"notes": ["Through its 1 As, 2 P and 3 Se, La1 shares edges with 12 La, and corners with 6 La (La–P/As/Se–La 180°). Through its 2 As, 1 P and 3 Se, La2 shares edges with 12 La, and corners with 6 La (La–P/As/Se–La 180°).", "No lower state came from starting with parallel spins."], "on_the_method": {"known_error": "On compounds with a large volume per atom in our tests, it missed measured formation enthalpies by 0.06 eV per atom and volumes by 1.7% on average. Its competing phases and elements may have used any of our builds. Put on one zero, their energies agreed within 0.13 meV per atom in nine of ten, but about one magnetic run in fifty ended in another state."}}, "run_times": {"relaxation_and_ground_state": ["The learned potential PET-MAD, first guess at the structure, which DFT may not use (8 atoms): 18 s on 4 vCPUs (AMD EPYC).", "r²SCAN+rVV10 single point, 2 runs (8 atoms): 14 s (128 k-points, light settings) and 23 s (48 k-points, spin-polarised) on 4 vCPUs (AMD EPYC).", "r²SCAN+rVV10 single point, 3 runs (8 atoms): from 9 s to 10 s (both of those: 128 k-points, spin-polarised, light settings) on 16 vCPUs (AMD EPYC), summing to 29 s.", "r²SCAN+rVV10 relaxation (8 atoms, 168 k-points, 4 steps): 11 s on 16 vCPUs (AMD EPYC).", "r²SCAN+rVV10 single point with band energies (8 atoms, 224 k-points, bands at 311 k-points): 16 s on 16 vCPUs (AMD EPYC).", "Together these used 19 vCPU-minutes."]}}